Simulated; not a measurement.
{"formula": "MgIn8Sn2", "space_group": "P4/mmm", "property": "orbital make-up of the electronic states", "method": {"name": "r²SCAN, with Löwdin's projections of the states", "program": "our DFT code", "known_error": "In our tests on 61 crystals, our DFT code and VASP agreed within 0.05 eV on a centre and 1 point on a share nine times in ten, but another choice of orbitals often changes a share by 10 to 60% of itself, and typically moves a centre by 0.1 eV, or by 0.3 for an early metal's d and 0.7 for a metal's p."}, "notes": ["Our DFT code projects the states on free atoms' orbitals, made orthogonal by Löwdin's method, and our own script averages over energy, so counts and shares are approximate.", "A shell's centre is the mean energy of the middle 80% of its filled states, over all its element's atoms, and its marks are the means around their 10% and 90% points. Its count includes its share of the bonds, so a formally empty shell has one too.", "Energies are from the Fermi level, and states are counted down to −17 eV. A shell may have gaps between its marks, so its centre is a mean and needn't be a level. Weight in a distant band can pull a mark far out, and the centre too.", "Densities of states are of both spins, and are converged to about 5%, except beside narrow peaks and in dips. Those at the Fermi level are averaged over about 0.1 eV, so beside a steep edge they take in its tail.", "The rest of the states lies in shells that aren't named, such as most elements' outer s, or in no orbital, as between the atoms. Most metals' empty p shells aren't projected on, so their neighbours' counts and shares take in part of that weight.", "These states are calculated without spin–orbit coupling, which would split In 5p and Sn 5p.", "The remaining notes are on the crystal's structure and ground state.", "r²SCAN puts grey tin, the reference for Sn, about 0.1 eV per atom too far below white tin, the metal (against the real difference in Mehl et al., arXiv:2010.07168). So a metal's formation energy can be about 0.1 eV too high for each Sn atom, as our fit to measured intermetallics also finds, with a wide scatter. That changes its energy above the hull only where elemental Sn is a competing phase."], "values": {"filled_shells": {"In 5s": {"electrons_per_atom": 1.4, "centre_eV": -4.64, "lower_mark_eV": -8.2, "upper_mark_eV": -1.1}, "In 5p": {"electrons_per_atom": 1.8, "centre_eV": -3.39, "lower_mark_eV": -8.1, "upper_mark_eV": -0.5}, "Sn 5s": {"electrons_per_atom": 1.6, "centre_eV": -6.5, "lower_mark_eV": -9.5, "upper_mark_eV": -1.7}, "Sn 5p": {"electrons_per_atom": 2.3, "centre_eV": -3.24, "lower_mark_eV": -7.2, "upper_mark_eV": -0.6}}, "states_at_the_fermi_level_per_eV_per_atom": 0.44, "mean_states_per_eV_per_atom_in_ranges_from_the_fermi_level": {"−1.5 to 0 eV": 0.44, "−0.3 to 0 eV": 0.44, "0 to 0.3 eV": 0.4, "0 to 1.5 eV": 0.49}, "shares_at_the_fermi_level_percent": {"In 5p": 55, "In 5s": 21, "Sn 5p": 15, "Sn 5s": 4, "the rest": 5}, "states_at_the_fermi_level_per_eV_per_atom_of_its_element": {"In 5s": 0.13, "In 5p": 0.33, "Sn 5s": 0.093, "Sn 5p": 0.37}}, "structure": {"cell": {"a": 5.244, "c": 10.822}, "sites": [["Mg", "1a", 0, 0, 0], ["In", "2e", 0, 0.5, 0.5], ["In", "2h", 0.5, 0.5, 0.3194], ["In", "4i", 0, 0.5, 0.1437], ["Sn", "2g", 0, 0, 0.3094]], "relaxed_in": "r²SCAN", "starting_structure": "a calculated one from the Alexandria database"}, "ground_state": {"method": "r²SCAN", "program": "our DFT code", "energy_above_hull_meV_per_atom": 109, "magnetic_order": "none"}, "notes_on_the_results": {"notes": ["Within 1.5 eV of the Fermi level the density of states, per eV and atom and averaged over about 0.1 eV, is highest (0.56) at +0.85 eV. Within 1.5 eV of the Fermi level it is lowest (0.34) at −1.25 eV."]}, "run_times": {"this_property": ["Our DFT code, r²SCAN single point with density of states (11 atoms, 196 k-points, 1,014-point k-mesh for the density of states): 20 s on 16 vCPUs (AMD EPYC)."]}}